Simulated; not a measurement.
{"guest": "O", "face": "Rh(111)", "about": "O on the face and between the atoms under it. That bears on whether it gathers at the face of a growing film of Rh, or is buried in it. The face was cut from the crystal with a = 3.81 Å. In r²SCAN+rVV10 a thinner clean slab has a lower magnetic state, which isn't used.", "coverage": "1 O atom in the cell, or 1.8 on each nm²", "method": "Plane-wave PAW DFT in VASP 6.6.1, with its usual datasets at 450 eV. rev-vdW-DF2 made the structures, from the proposals of the learned potential PET-MAD. RPBE, BEEF-vdW and r²SCAN+rVV10 are single points on those, with all lengths scaled to each one's own lattice. The face is an ideal one, in a small cell with no other defect, and energies are electronic unless they say otherwise. The slab is Rh54, 10.9 Å thick with its lowest 18 atoms held, in a cell of 0.56 nm² by 24.5 Å. Its k-mesh is 3×3 for structures and 4×4 shifted for energies, which are extrapolated from a Gaussian smearing of 0.2 eV, and have a dipole correction. The slab's runs have no spin, and each state was tested for a magnet from one start in rev-vdW-DF2. Against rev-vdW-DF2's, lengths are +1.2% in RPBE, +1.2% in BEEF-vdW, -0.3% in r²SCAN+rVV10. A depth is measured from the surface that a ball of radius 4 Å traces as it rolls over the film's nuclei. An atom is on the face where that is negative, shallow down to 2.15 Å, and deep from there to 4.3 Å.", "search": "PET-MAD relaxed 74 starts of the atom, on the face and under it, and found 9 minima that leave the other atoms on their sites. DFT relaxed the lowest few of each zone, and also started in up to three shallow holes where PET-MAD has no minimum. A zone's state is the lowest that ended there. Any structure in which whole planes of the film had slid was set aside, even if lower, since these values are for the unfaulted film. PET-MAD then tried 21 bands between near minima, and 48 pushes of the atom. A top is the highest saddle that DFT converged on the lowest route that was found between two states, and was followed down on both sides. A route may begin at any site on the face whose depth is less than −0.8 Å, since moves along the face are taken to be easier. A lower state or route may exist, and a hop this near the face needn't have the bulk's barrier. Last, as a test, each buried state with a film atom over 0.6 Å off its clean site was shaken at random, by about 0.08 Å an atom, and relaxed again. One such shake can miss an unstable state.", "known_errors": ["Our check against measurements, mostly quoted ones, had only lone atoms in pure metals, with no halogen and only two on a lattice site. It added the interstitials' zero-point energies. For the deepest H's energy against the enthalpy of solution in the bulk, in 14 cases (H), rev-vdW-DF2 was off by a mean 0.11 eV (24% of their mean size), and by 21% in the changes between them, which met our mark. The first figure is 42% in RPBE, 52% in BEEF-vdW and 23% in r²SCAN+rVV10. For the face's state against the deepest, beside the enthalpy of segregation, in 15 cases (C, S, Si and H), rev-vdW-DF2 was off by a mean 0.29 eV (23% of their mean size), and by 56% in the changes between them, which missed our mark. The first figure is 25% in RPBE, 25% in BEEF-vdW and 30% in r²SCAN+rVV10. Those on a lattice site were off by 0.70 eV (50%) and 0.75 eV (79%), against measurements that we had marked beforehand as weak.", "For the barriers against measured ones, most of which are of diffusion in the bulk and were set beside the inner hop's, in 15 cases (C, H, N and O), rev-vdW-DF2 was off by a mean 0.24 eV (18% of their mean size), and by 34% in the changes between them, which missed our mark. The first figure is 17% in RPBE, 19% in BEEF-vdW and 19% in r²SCAN+rVV10.", "In random samples, the differences between a case's states and tops moved by a mean 0.01 eV (1% of their mean size) and at most 0.10 eV, in 174 cases, with two more k-points each way in rev-vdW-DF2. Lone atoms' formation energies then moved by a mean 0.01 eV (1% of their mean size) and at most 0.14 eV, in 171 cases. The Bader charges' grid wasn't tested.", "Our DFT code, a second code with its own datasets, differed on the energies between states and tops by a mean 0.02 eV (1% of their mean size) and at most 0.14 eV, in 122 cases, and in r²SCAN+rVV10 by a mean 0.02 eV (1% of their mean size) and at most 0.15 eV, in 122 cases. It didn't repeat the formation energies.", "On lattice sites, a larger slab moved those differences in rev-vdW-DF2 by a mean 0.11 eV (13% of their mean size) and at most 0.53 eV, in 18 cases, and the formation energies by a mean 0.09 eV (5% of their mean size) and at most 0.59 eV, in 20 cases.", "Between the atoms, a larger slab moved those differences in rev-vdW-DF2 by a mean 0.08 eV (4% of their mean size) and at most 0.37 eV, in 9 cases, and the formation energies by a mean 0.05 eV (4% of their mean size) and at most 0.20 eV, in 9 cases.", "With three times the starts, on the same potential, 1 of 119 states and 1 of 15 tops were new or over 0.05 eV lower."], "states": {"on the face": {"formation_energy_eV": {"from": "H2O less H2, in the gas", "rev-vdW-DF2": 0.14, "RPBE": 0.54, "BEEF-vdW": 0.36, "r²SCAN+rVV10": 0.14, "range": "0.40 eV, 136% of their mean size", "signs": "agree"}, "in_rev-vdW-DF2": {"depth_Å": -1.5, "height_over_the_clean_face's_outermost_atoms_Å": 1.28, "nearest_neighbours_Å": {"Rh": [1.99, 1.99, 2.0]}, "bader_charge_e": -0.73, "largest_move_of_a_film_atom_Å": 0.09, "strain_energy_of_the_film_without_its_guests_on_the_structures_mesh_eV": 0.16, "wavenumbers_cm-1": "348 357 474", "it_and_its_neighbours_Å": "O 0.00 0.00 1.28; Rh 1.38 0.80 0.08; Rh 0.00 -1.59 0.08; Rh -1.38 0.80 0.08"}}, "shallow": {"formation_energy_eV": {"from": "H2O less H2, in the gas", "rev-vdW-DF2": 3.05, "RPBE": 3.46, "BEEF-vdW": 3.09, "r²SCAN+rVV10": 2.98, "range": "0.48 eV, 15% of their mean size", "signs": "agree"}, "energy_over_that_on_the_face_eV": {"rev-vdW-DF2": 2.91, "RPBE": 2.92, "BEEF-vdW": 2.73, "r²SCAN+rVV10": 2.85, "range": "0.19 eV, 7% of their mean size", "signs": "agree"}, "in_rev-vdW-DF2": {"depth_Å": 1.6, "height_over_the_clean_face's_outermost_atoms_Å": -1.17, "nearest_neighbours_Å": {"Rh": [1.88, 1.96, 1.96, 1.96]}, "bader_charge_e": -0.78, "largest_move_of_a_film_atom_Å": 0.71, "strain_energy_of_the_film_without_its_guests_on_the_structures_mesh_eV": 1.6, "wavenumbers_cm-1": "510 510 634", "it_and_its_neighbours_Å": "O 0.00 0.00 -1.17; Rh 0.00 0.00 0.71; Rh 1.46 0.84 -2.17; Rh -1.46 0.84 -2.17; Rh 0.00 -1.69 -2.17"}}, "deep": {"formation_energy_eV": {"from": "H2O less H2, in the gas", "rev-vdW-DF2": 3.5, "RPBE": 3.84, "BEEF-vdW": 3.53, "r²SCAN+rVV10": 3.46, "range": "0.38 eV, 11% of their mean size", "signs": "agree"}, "energy_over_that_on_the_face_eV": {"rev-vdW-DF2": 3.35, "RPBE": 3.31, "BEEF-vdW": 3.17, "r²SCAN+rVV10": 3.33, "range": "0.18 eV, 5% of their mean size", "signs": "agree"}, "in_rev-vdW-DF2": {"depth_Å": 2.55, "height_over_the_clean_face's_outermost_atoms_Å": -2.72, "nearest_neighbours_Å": {"Rh": [1.89, 1.92, 1.92, 1.92]}, "bader_charge_e": -0.81, "largest_move_of_a_film_atom_Å": 0.3, "strain_energy_of_the_film_without_its_guests_on_the_structures_mesh_eV": 1.78, "wavenumbers_cm-1": "583 584 649", "it_and_its_neighbours_Å": "O 0.00 0.00 -2.72; Rh 0.00 0.00 -4.62; Rh -1.51 -0.87 -1.93; Rh 0.00 1.74 -1.93; Rh 1.51 -0.87 -1.93"}}}, "barriers": {"rates": "By transition-state theory for one atom, at kT/h over the highest in free energy of the top and the two states, with no tunnelling or count of equivalent paths. Only that atom vibrates, harmonically and as in rev-vdW-DF2, with modes under 50 cm⁻¹ raised to that. At a top it has the two modes across its own motion.", "°C": [200, 300, 400], "from the face to the shallow state": {"route": "PET-MAD's route has 1 saddle.", "inward": {"barrier_eV": {"rev-vdW-DF2": 3.38, "RPBE": 3.37, "BEEF-vdW": 3.14, "r²SCAN+rVV10": 3.4, "range": "0.26 eV, 8% of their mean size"}, "rev-vdW-DF2_zero_point_change_to_the_top_eV": -0.01, "rev-vdW-DF2_prefactor_at_300_°C_per_s": "5.7e+12", "log10_rate_constant_per_s": {"rev-vdW-DF2": [-23.1, -16.8, -12.4], "RPBE": [-23.1, -16.8, -12.4], "BEEF-vdW": [-20.6, -14.8, -10.7], "r²SCAN+rVV10": [-23.3, -17.0, -12.6], "range": [2.7, 2.2, 1.9]}}, "outward": {"barrier_eV": {"rev-vdW-DF2": 0.47, "RPBE": 0.45, "BEEF-vdW": 0.41, "r²SCAN+rVV10": 0.55, "range": "0.14 eV, 30% of their mean size"}, "rev-vdW-DF2_zero_point_change_to_the_top_eV": -0.04, "rev-vdW-DF2_prefactor_at_300_°C_per_s": "9.8e+12", "log10_rate_constant_per_s": {"rev-vdW-DF2": [8.3, 9.2, 9.8], "RPBE": [8.6, 9.4, 10.0], "BEEF-vdW": [9.0, 9.7, 10.3], "r²SCAN+rVV10": [7.5, 8.5, 9.2], "range": [1.5, 1.2, 1.1]}}, "top_in_rev-vdW-DF2": {"depth_Å": 1.04, "height_over_the_clean_face's_outermost_atoms_Å": -0.81, "nearest_neighbours_Å": {"Rh": [1.87, 2.01, 2.01]}, "bader_charge_e": -0.8, "largest_move_of_a_film_atom_Å": 0.98, "strain_energy_of_the_film_without_its_guests_on_the_structures_mesh_eV": 1.78, "wavenumbers_cm-1": "409 619", "it_and_its_neighbours_Å": "O 0.00 0.00 -0.81; Rh 0.00 -0.75 0.90; Rh 1.42 0.42 -2.18; Rh -1.42 0.42 -2.18"}, "minima_on_its_two_sides_in_rev-vdW-DF2": {"outer": {"is": "on the face", "depth_Å": -1.5, "eV_against_the_top_on_the_structures_mesh": -3.34}, "inner": {"is": "shallow", "depth_Å": 1.59, "eV_against_the_top_on_the_structures_mesh": -0.4}}}, "from the shallow state to the deep state": {"route": "PET-MAD's route has 2 saddles, of which DFT tried the highest 1. DFT tried the tops of 2 routes.", "inward": {"barrier_eV": {"rev-vdW-DF2": 2.27, "RPBE": 2.04, "BEEF-vdW": 2.09, "r²SCAN+rVV10": 2.42, "range": "0.38 eV, 17% of their mean size"}, "rev-vdW-DF2_zero_point_change_to_the_top_eV": -0.04, "rev-vdW-DF2_prefactor_at_300_°C_per_s": "9.6e+12", "log10_rate_constant_per_s": {"rev-vdW-DF2": [-10.9, -6.7, -3.7], "RPBE": [-8.4, -4.6, -2.0], "BEEF-vdW": [-8.9, -5.0, -2.3], "r²SCAN+rVV10": [-12.5, -8.0, -4.8], "range": [4.1, 3.4, 2.8]}}, "outward": {"barrier_eV": {"rev-vdW-DF2": 1.83, "RPBE": 1.66, "BEEF-vdW": 1.65, "r²SCAN+rVV10": 1.94, "range": "0.29 eV, 16% of their mean size"}, "rev-vdW-DF2_zero_point_change_to_the_top_eV": -0.05, "rev-vdW-DF2_prefactor_at_300_°C_per_s": "1.1e+13", "log10_rate_constant_per_s": {"rev-vdW-DF2": [-6.0, -2.6, -0.2], "RPBE": [-4.2, -1.1, 1.0], "BEEF-vdW": [-4.1, -1.0, 1.1], "r²SCAN+rVV10": [-7.2, -3.6, -1.1], "range": [3.1, 2.6, 2.2]}}, "top_in_rev-vdW-DF2": {"depth_Å": 2.02, "height_over_the_clean_face's_outermost_atoms_Å": -1.94, "nearest_neighbours_Å": {"Rh": [1.9, 1.97, 1.98, 2.25]}, "bader_charge_e": -0.79, "largest_move_of_a_film_atom_Å": 1.31, "strain_energy_of_the_film_without_its_guests_on_the_structures_mesh_eV": 3.34, "wavenumbers_cm-1": "429 607", "it_and_its_neighbours_Å": "O 0.00 0.00 -1.94; Rh 1.22 1.15 -1.06; Rh -0.41 -1.92 -2.17; Rh -1.89 0.56 -2.18; Rh -0.52 -0.39 0.21"}, "minima_on_its_two_sides_in_rev-vdW-DF2": {"outer": {"is": "shallow", "depth_Å": 1.6, "eV_against_the_top_on_the_structures_mesh": -2.19}, "inner": {"is": "deep", "depth_Å": 2.88, "eV_against_the_top_on_the_structures_mesh": -0.75}}}}, "run_times": ["rev-vdW-DF2 single points on a crystal at several volumes in VASP (1 atoms): 361 s on 16 vCPUs (AMD EPYC).", "RPBE single points on a crystal at several volumes in VASP (1 atoms): 28 s on 16 vCPUs (Intel Xeon).", "BEEF-vdW single points on a crystal at several volumes in VASP (1 atoms): 242 s on 16 vCPUs (Intel Xeon).", "r²SCAN+rVV10 single points on a crystal at several volumes in VASP (1 atoms): 82 s on 16 vCPUs (AMD EPYC).", "a search with the learned potential PET-MAD, 6 runs (54 to 55 atoms): 17 to 1,653 s each on 16 vCPUs (AMD EPYC).", "rev-vdW-DF2 relaxation of a slab in VASP, with the learned potential PET-MAD choosing the steps, 11 runs (54 to 55 atoms): 734 to 5,491 s each on 16 vCPUs (AMD EPYC, Intel Xeon).", "rev-vdW-DF2 single point on a slab in VASP, with Bader's charges by critic2, 8 runs (54 to 55 atoms): 591 to 1,159 s each on 16 vCPUs (AMD EPYC, Intel Xeon).", "RPBE, BEEF-vdW and r²SCAN+rVV10 single points on a slab in VASP, 6 runs (54 to 55 atoms): 2,144 to 6,107 s each on 16 vCPUs (AMD EPYC, Intel Xeon).", "rev-vdW-DF2 test for spin in VASP (54 atoms): 7,492 s on 16 vCPUs (AMD EPYC).", "rev-vdW-DF2 test for spin, force constants of a guest, and single point without it in VASP, 5 runs (55 atoms): 2,810 to 5,218 s each on 16 vCPUs (AMD EPYC, Intel Xeon).", "rev-vdW-DF2 search for a saddle in VASP, with the learned potential PET-MAD choosing the steps, 3 runs (55 atoms): 1,724 to 2,665 s each on 16 vCPUs (AMD EPYC, Intel Xeon).", "rev-vdW-DF2 relaxations from a saddle's two sides in VASP, with the learned potential PET-MAD choosing the steps, 2 runs (55 atoms): 5,574 to 5,717 s each on 16 vCPUs (AMD EPYC).", "rev-vdW-DF2 band between two minima in VASP, with the learned potential PET-MAD choosing the steps, 2 runs (55 atoms): 9,651 to 20,962 s each on 32 vCPUs (AMD EPYC).", "rev-vdW-DF2 relaxation of a molecule, and its single points in four functionals, in VASP, 2 runs (2 to 3 atoms): 132 to 209 s each on 16 vCPUs (AMD EPYC)."]}